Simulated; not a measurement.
{"formula": "Ba2CuTeO6", "space_group": "P-1", "property": "the gap and the moments in a hybrid functional", "method": {"name": "a hybrid functional, starting from the crystal as relaxed in r²SCAN", "program": "dft", "settings": {"hybrid": "PBE0"}, "run_in": "PBE0", "as_run": ["The DFT code calculated the crystal as relaxed in r²SCAN, with no atom moved and in its magnetic order, in PBE0, which has 25% exact exchange at every range, with the rest of exchange and correlation from PBE."], "in_general": "Bands and any moments are made self-consistent in the hybrid from the ground state's magnetic order, with atoms held and without spin–orbit coupling. The less a crystal screens, the more exact exchange it needs. In our tests against 125 nonmagnetic solids' measured gaps, HSE06 was mostly nearer where PBE0 gave under 5 eV, which averaged 0.5 too wide. PBE0 was nearer above. Beyond 6.5 eV both fell short. The DFT code gives the levels and the moments, and our own scripts find the band edges among them."}, "notes": ["The DFT code calculated the crystal as relaxed in r²SCAN, with no atom moved and in its magnetic order, in PBE0, which has 25% exact exchange at every range, with the rest of exchange and correlation from PBE."], "values": {"band_gap_by_PBE0_in_eV": 4.24}, "structure": {"cell": {"a": 5.722, "b": 5.878, "c": 10.138, "alpha": 74.19, "beta": 88.72, "gamma": 61.06}, "sites": [["Ba", "2i", 0.1278, 0.7388, 0.3772], ["Ba", "2i", 0.2929, 0.4345, 0.8517], ["Cu", "2i", 0.3962, 0.1837, 0.2152], ["Te", "1a", 0, 0, 0], ["Te", "1f", 0.5, 0, 0.5], ["O", "2i", 0.1547, 0.6386, 0.1251], ["O", "2i", 0.1622, 0.0957, 0.1268], ["O", "2i", 0.1665, 0.1998, 0.3757], ["O", "2i", 0.328, 0.8826, 0.9105], ["O", "2i", 0.3709, 0.2756, 0.5931], ["O", "2i", 0.3798, 0.7963, 0.6418]], "relaxed_in": "r²SCAN", "starting_structure": "a calculated one from the Open Quantum Materials Database"}, "notes_on_the_results": {"notes": ["Band gap (PBE0): 4.24 eV, indirect. The least direct gap is 4.32 eV. That is in the zone of the magnetic cell, which is twice as large as the crystal's primitive cell and folds its bands. r²SCAN's own gap is 1.19 eV, and its least direct gap is 1.24 eV.", "Moments in PBE0: Cu 0.74 (0.64 before) μB, with a net moment of 0.00 μB per formula unit."]}, "run_times": {"this_calculation": ["PBE0 single point with band energies (40 atoms, 12 k-points, bands at 6 k-points, spin-polarised): 99 s on 32 vCPUs (AMD EPYC)."]}}